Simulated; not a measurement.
{"material": "amorphous Ca₂La₂O₅ on Si", "family": "amorphous insulators on silicon, germanium and other cubic channels", "design": {"channel": "Si", "host": "La", "guest": "Ca", "share": 0.5, "nitrogen": 0}, "what": "one periodic stack of amorphous Ca₂La₂O₅ and Si(001), with two interfaces", "formula": "Ca24La24O76Si88", "method": "A stack is periodic, with two abrupt interfaces on Si(001), and has no native oxide, interlayer, hydrogen or fixed charge. The insulator has just enough extra anions to take the electrons of the faces' cut bonds. The insulator was melted and quenched between the faces by the learned potential PET-MAD, with every mass set to 25 u, under restraints that keep the channel whole, its back bonds free of anions, the anions apart and the film unpolarised. Then r²SCAN relaxed it for up to about eight steps at one k-point, with the channel's inner planes held, and lined up the two sides by the potentials at their atoms. The insulator's edges are medians over 6 cells of the glass alone, which PET-MAD quenched and r²SCAN relaxed. They are from PBE0 with 1/ε∞ of exact exchange, in one snapshot of PET-MAD's zero-point and 300 K vibrations. The channel's edges are HSE06's at r²SCAN's lattice, with the valence edge raised as spin–orbit coupling raises r²SCAN's. The code is our DFT code, but for the channel's lattice and spin–orbit shift and the glass's ε∞, which are VASP's.", "check_against_measurements": {"summary": "This method failed its check, against internal photoemission from one group on 12 channels and photoemission from seven groups on silicon. Between channels, a change in the insulator's conduction edge over the channel's valence edge was 0.68 eV off (root mean square), where 0.5 was allowed and predicting no change gives 0.70. A change of insulator was 0.69 eV off for electrons, against 0.64, and 0.87 for holes, against 0.92. Without silica, both were about twice as far off as predicting no change. Against internal photoemission, the conduction edges of insulators other than silica lay 0.5 eV too low on silicon, on average, and 0.5 eV too high on germanium. Barriers for holes were 0.7 eV too high on average, and Al₂O₃'s and HfO₂'s on silicon 0.9 to 2.3 eV too high. Nine of the alloy channels weren't compared, SiGe among them. The channel's gap, which the barrier for electrons subtracts, is unchecked, as are the density, the permittivity and the bonds.", "properties": {}}, "caveats": ["The potential feels no long-range field, and it sets where the ions near the interface end up, and so the interface's dipole. Melting eight pairs again in r²SCAN moved their mean barriers by up to 0.7 eV, and the standard errors leave that out.", "A stack has a gap if r²SCAN gives it over 0.3 eV at its one k-point. The others are averaged in, and the mean is unsound if they are the majority.", "By our own rule, a cell is partly crystallised if its cations' strongest Bragg peak is over half a perfect crystal's. Glassy ones have 0.15 to 0.4 of it, and some lie between.", "The hybrid's gaps of these glasses can miss those of real films by about 2 eV either way. Silica's is 9.9 eV against a measured 8.9 (Afanas'ev and Stesmans, 2000)."], "against_photoemission": "This very pair wasn't compared. In the check's AlLaO₃ on Si, the insulator's conduction edge over the channel's valence edge is within 0.1 eV of one group's measured value, and the barrier for holes is 0.36 eV above what follows from that group's gap of the insulator. In the check's LaLuO₃ on Si, the insulator's conduction edge over the channel's valence edge is 0.12 eV below one group's measured value, and the barrier for holes is 0.21 eV above what follows from that group's gap of the insulator. In the check's LaScO₃ on Si, the insulator's conduction edge over the channel's valence edge is 0.18 eV below one group's measured value, and the barrier for holes is within 0.1 eV of what follows from that group's gap of the insulator. This design may miss by another amount.", "this_stack": {"electron_barrier_ev": 1.565, "hole_barrier_ev": 2.374, "r2scan_gap_at_one_k_point_ev": 1.228}, "mean_of_all_stacks": {"electron_barrier_ev": 1.718, "hole_barrier_ev": 2.22, "percent_with_a_gap": 100.0}, "partly_crystallised": false, "strongest_bragg_peak_of_the_cations": 0.34, "mean_atom_of_the_channel_faces": {"bonds_to_insulator_anions": 2.0, "bonds_to_insulator_cations": 0.0, "bonds_along_the_face": 0.0, "share_with_under_four_bonds": 0.0}, "largest_force_left_ev_angstrom": 0.166, "quench_ps": 14.1, "structure_from_learned_potential": {"lattice_angstrom": [[10.88, 0.0, 0.0], [0.0, 10.88, 0.0], [0.0, 0.0, 33.734]], "sites_fractional": [["Si", 0.979, 0.9863, 0.4048], ["Si", 0.2742, 0.2711, 0.4034], ["Si", 0.024, 0.519, 0.4018], ["Si", 0.2357, 0.7328, 0.4032], ["Si", 0.5208, 0.0165, 0.3984], ["Si", 0.7349, 0.2214, 0.4041], ["Si", 0.4885, 0.476, 0.405], ["Si", 0.7832, 0.7664, 0.4067], ["Si", 0.1289, 0.3734, 0.363], ["Si", 0.3774, 0.1287, 0.3618], ["Si", 0.1251, 0.8778, 0.3649], ["Si", 0.3815, 0.6231, 0.3651], ["Si", 0.6295, 0.3704, 0.3644], ["Si", 0.8734, 0.1198, 0.3622], ["Si", 0.6349, 0.8687, 0.3643], ["Si", 0.8808, 0.6278, 0.363], ["Si", 0.9998, 0.2491, 0.3234], ["Si", 0.2497, 0.0008, 0.3234], ["Si", 0.0036, 0.7527, 0.3224], ["Si", 0.2528, 0.5017, 0.323], ["Si", 0.5024, 0.2531, 0.322], ["Si", 0.7493, 0.9972, 0.3219], ["Si", 0.5027, 0.7499, 0.3239], ["Si", 0.7516, 0.5009, 0.3239], ["Si", 0.125, 0.125, 0.2822], ["Si", 0.375, 0.375, 0.2822], ["Si", 0.125, 0.625, 0.2822], ["Si", 0.375, 0.875, 0.2822], ["Si", 0.625, 0.125, 0.2822], ["Si", 0.875, 0.375, 0.2822], ["Si", 0.625, 0.625, 0.2822], ["Si", 0.875, 0.875, 0.2822], ["Si", 0.0, 0.0, 0.2419], ["Si", 0.25, 0.25, 0.2419], ["Si", 0.0, 0.5, 0.2419], ["Si", 0.25, 0.75, 0.2419], ["Si", 0.5, 0.0, 0.2419], ["Si", 0.75, 0.25, 0.2419], ["Si", 0.5, 0.5, 0.2419], ["Si", 0.75, 0.75, 0.2419], ["Si", 0.125, 0.375, 0.2016], ["Si", 0.375, 0.125, 0.2016], ["Si", 0.125, 0.875, 0.2016], ["Si", 0.375, 0.625, 0.2016], ["Si", 0.625, 0.375, 0.2016], ["Si", 0.875, 0.125, 0.2016], ["Si", 0.625, 0.875, 0.2016], ["Si", 0.875, 0.625, 0.2016], ["Si", 0.0, 0.25, 0.1613], ["Si", 0.25, 0.0, 0.1613], ["Si", 0.0, 0.75, 0.1613], ["Si", 0.25, 0.5, 0.1613], ["Si", 0.5, 0.25, 0.1613], ["Si", 0.75, 0.0, 0.1613], ["Si", 0.5, 0.75, 0.1613], ["Si", 0.75, 0.5, 0.1613], ["Si", 0.125, 0.125, 0.1209], ["Si", 0.375, 0.375, 0.1209], ["Si", 0.125, 0.625, 0.1209], ["Si", 0.375, 0.875, 0.1209], ["Si", 0.625, 0.125, 0.1209], ["Si", 0.875, 0.375, 0.1209], ["Si", 0.625, 0.625, 0.1209], ["Si", 0.875, 0.875, 0.1209], ["Si", 0.0028, 0.9972, 0.0791], ["Si", 0.2523, 0.2485, 0.0795], ["Si", 0.0027, 0.4983, 0.0817], ["Si", 0.2501, 0.7503, 0.0804], ["Si", 0.5019, 0.9979, 0.0804], ["Si", 0.7509, 0.2506, 0.0806], ["Si", 0.5022, 0.4975, 0.0793], ["Si", 0.7537, 0.7471, 0.0795], ["Si", 0.1264, 0.3769, 0.0406], ["Si", 0.378, 0.1223, 0.039], ["Si", 0.1279, 0.8713, 0.0373], ["Si", 0.3741, 0.6233, 0.0403], ["Si", 0.6299, 0.3744, 0.0379], ["Si", 0.8776, 0.1269, 0.0405], ["Si", 0.628, 0.872, 0.0396], ["Si", 0.8851, 0.6224, 0.04], ["Si", 0.9886, 0.2677, 0.0006], ["Si", 0.2743, 0.9786, 0.998], ["Si", 0.0246, 0.7241, 0.9967], ["Si", 0.2331, 0.5165, 0.9997], ["Si", 0.5238, 0.2255, 0.9991], ["Si", 0.7378, 0.0171, 0.0013], ["Si", 0.4839, 0.7621, 0.0006], ["Si", 0.7808, 0.4822, 0.9995], ["Ca", 0.2675, 0.2426, 0.658], ["La", 0.7417, 0.3335, 0.758], ["O", 0.286, 0.91, 0.719], ["O", 0.7423, 0.5558, 0.7689], ["Ca", 0.7777, 0.7193, 0.5136], ["Ca", 0.9272, 0.2407, 0.6579], ["O", 0.1346, 0.8925, 0.793], ["O", 0.3881, 0.8277, 0.8597], ["O", 0.1303, 0.6244, 0.4126], ["O", 0.7453, 0.6929, 0.446], ["La", 0.5243, 0.4841, 0.9314], ["O", 0.7665, 0.5046, 0.5246], ["O", 0.9629, 0.777, 0.9571], ["O", 0.9846, 0.1361, 0.6023], ["La", 0.9976, 0.7661, 0.84], ["La", 0.2251, 0.7407, 0.7543], ["La", 0.1766, 0.1003, 0.7496], ["O", 0.9161, 0.8542, 0.6995], ["O", 0.882, 0.3721, 0.9855], ["La", 0.7307, 0.5089, 0.8389], ["O", 0.7359, 0.3051, 0.6211], ["O", 0.6144, 0.9244, 0.9043], ["O", 0.1062, 0.3395, 0.5263], ["O", 0.4435, 0.3529, 0.556], ["Ca", 0.366, 0.3525, 0.4925], ["La", 0.6103, 0.1707, 0.6748], ["O", 0.6268, 0.117, 0.4174], ["La", 0.8382, 0.0003, 0.7432], ["La", 0.6606, 0.8819, 0.836], ["La", 0.2533, 0.9886, 0.8453], ["Ca", 0.4765, 0.9931, 0.7457], ["O", 0.6684, 0.374, 0.8932], ["O", 0.595, 0.8299, 0.5089], ["Ca", 0.0202, 0.9653, 0.6522], ["O", 0.1096, 0.1241, 0.8755], ["Ca", 0.4271, 0.8852, 0.9204], ["O", 0.2079, 0.4356, 0.6522], ["Ca", 0.1011, 0.415, 0.7098], ["O", 0.4052, 0.1312, 0.6925], ["O", 0.8088, 0.0704, 0.6684], ["O", 0.5653, 0.3723, 0.797], ["O", 0.1308, 0.6201, 0.9813], ["O", 0.1193, 0.4001, 0.8901], ["La", 0.6558, 0.1352, 0.9095], ["La", 0.3669, 0.9441, 0.654], ["O", 0.8879, 0.3983, 0.7034], ["O", 0.7389, 0.6588, 0.6839], ["O", 0.5277, 0.819, 0.784], ["O", 0.2728, 0.7734, 0.4484], ["Ca", 0.4642, 0.1508, 0.5711], ["O", 0.979, 0.6902, 0.5175], ["O", 0.5964, 0.3763, 0.7067], ["O", 0.3583, 0.0971, 0.7904], ["O", 0.6637, 0.1571, 0.54], ["O", 0.2377, 0.025, 0.9539], ["Ca", 0.6555, 0.3619, 0.5591], ["Ca", 0.9714, 0.5037, 0.5471], ["O", 0.7395, 0.5419, 0.9577], ["Ca", 0.4587, 0.6881, 0.4804], ["O", 0.1132, 0.6022, 0.5833], ["O", 0.3964, 0.1086, 0.5073], ["O", 0.296, 0.1172, 0.6076], ["Ca", 0.7418, 0.8493, 0.6574], ["Ca", 0.271, 0.4782, 0.5688], ["La", 0.1099, 0.407, 0.8208], ["O", 0.0384, 0.0596, 0.4415], ["O", 0.6822, 0.097, 0.839], ["Ca", 0.5012, 0.1995, 0.8268], ["O", 0.3796, 0.5285, 0.885], ["Ca", 0.139, 0.628, 0.4826], ["O", 0.3956, 0.1369, 0.8822], ["Ca", 0.0187, 0.27, 0.464], ["Ca", 0.148, 0.6384, 0.6467], ["O", 0.1469, 0.9695, 0.5266], ["Ca", 0.9021, 0.1429, 0.8388], ["La", 0.144, 0.1478, 0.5619], ["O", 0.8939, 0.5945, 0.8761], ["O", 0.623, 0.6712, 0.8654], ["La", 0.2477, 0.0031, 0.4693], ["O", 0.2253, 0.2302, 0.447], ["O", 0.7971, 0.9703, 0.9604], ["O", 0.5737, 0.039, 0.6189], ["O", 0.903, 0.3561, 0.8301], ["O", 0.2099, 0.3327, 0.7608], ["O", 0.6291, 0.1188, 0.9872], ["O", 0.0499, 0.2211, 0.9598], ["Ca", 0.4214, 0.3887, 0.7488], ["O", 0.1234, 0.8511, 0.8853], ["O", 0.5272, 0.713, 0.9572], ["La", 0.7797, 0.0691, 0.5923], ["O", 0.1812, 0.8444, 0.6314], ["O", 0.2913, 0.4608, 0.9595], ["O", 0.982, 0.4722, 0.4455], ["O", 0.3162, 0.5544, 0.5063], ["O", 0.3813, 0.3726, 0.4167], ["O", 0.3809, 0.8709, 0.9883], ["La", 0.8912, 0.668, 0.7327], ["La", 0.0054, 0.9947, 0.9239], ["O", 0.5423, 0.5156, 0.4478], ["O", 0.455, 0.9608, 0.4374], ["La", 0.7574, 0.7628, 0.9258], ["O", 0.8587, 0.1749, 0.9035], ["O", 0.3953, 0.5969, 0.756], ["O", 0.5543, 0.865, 0.6931], ["O", 0.0958, 0.623, 0.7148], ["O", 0.0999, 0.1585, 0.6869], ["O", 0.8756, 0.8787, 0.6015], ["La", 0.5762, 0.6875, 0.7339], ["Ca", 0.7294, 0.4642, 0.6654], ["O", 0.9668, 0.1307, 0.7736], ["La", 0.2495, 0.2364, 0.9211], ["La", 0.9064, 0.3788, 0.9096], ["Ca", 0.1943, 0.5813, 0.9096], ["O", 0.878, 0.8803, 0.4191], ["O", 0.1655, 0.6102, 0.8191], ["La", 0.592, 0.0263, 0.4909], ["La", 0.42, 0.6493, 0.8319], ["Ca", 0.7592, 0.4817, 0.4584], ["O", 0.8306, 0.8227, 0.7861], ["Ca", 0.0597, 0.8058, 0.5684], ["O", 0.8612, 0.8867, 0.8775], ["O", 0.6599, 0.1261, 0.742], ["O", 0.799, 0.2754, 0.4435], ["O", 0.4797, 0.2727, 0.9558]]}, "structure_after_r2scan": {"lattice_angstrom": [[10.88, 0.0, 0.0], [0.0, 10.88, 0.0], [0.0, 0.0, 33.734]], "sites_fractional": [["Si", 0.9708, 0.9844, 0.4048], ["Si", 0.2685, 0.2693, 0.4019], ["Si", 0.0171, 0.5188, 0.401], ["Si", 0.2295, 0.7307, 0.4025], ["Si", 0.5131, 0.0184, 0.3978], ["Si", 0.7272, 0.2192, 0.4044], ["Si", 0.479, 0.474, 0.4053], ["Si", 0.7767, 0.7646, 0.4063], ["Si", 0.124, 0.3738, 0.3624], ["Si", 0.3743, 0.1303, 0.3604], ["Si", 0.1219, 0.8792, 0.3651], ["Si", 0.3767, 0.6223, 0.3649], ["Si", 0.6235, 0.3699, 0.3649], ["Si", 0.8681, 0.1197, 0.3623], ["Si", 0.6289, 0.8693, 0.3648], ["Si", 0.8747, 0.6273, 0.3623], ["Si", 0.9971, 0.2472, 0.3231], ["Si", 0.2479, 0.9994, 0.3229], ["Si", 0.0017, 0.7516, 0.3225], ["Si", 0.2505, 0.5006, 0.3226], ["Si", 0.5014, 0.2527, 0.3213], ["Si", 0.7466, 0.9951, 0.3219], ["Si", 0.5006, 0.7485, 0.3238], ["Si", 0.7482, 0.4983, 0.3236], ["Si", 0.125, 0.125, 0.2822], ["Si", 0.375, 0.375, 0.2822], ["Si", 0.125, 0.625, 0.2822], ["Si", 0.375, 0.875, 0.2822], ["Si", 0.625, 0.125, 0.2822], ["Si", 0.875, 0.375, 0.2822], ["Si", 0.625, 0.625, 0.2822], ["Si", 0.875, 0.875, 0.2822], ["Si", 0.0, 0.0, 0.2419], ["Si", 0.25, 0.25, 0.2419], ["Si", 0.0, 0.5, 0.2419], ["Si", 0.25, 0.75, 0.2419], ["Si", 0.5, 0.0, 0.2419], ["Si", 0.75, 0.25, 0.2419], ["Si", 0.5, 0.5, 0.2419], ["Si", 0.75, 0.75, 0.2419], ["Si", 0.125, 0.375, 0.2016], ["Si", 0.375, 0.125, 0.2016], ["Si", 0.125, 0.875, 0.2016], ["Si", 0.375, 0.625, 0.2016], ["Si", 0.625, 0.375, 0.2016], ["Si", 0.875, 0.125, 0.2016], ["Si", 0.625, 0.875, 0.2016], ["Si", 0.875, 0.625, 0.2016], ["Si", 0.0, 0.25, 0.1613], ["Si", 0.25, 0.0, 0.1613], ["Si", 0.0, 0.75, 0.1613], ["Si", 0.25, 0.5, 0.1613], ["Si", 0.5, 0.25, 0.1613], ["Si", 0.75, 0.0, 0.1613], ["Si", 0.5, 0.75, 0.1613], ["Si", 0.75, 0.5, 0.1613], ["Si", 0.125, 0.125, 0.1209], ["Si", 0.375, 0.375, 0.1209], ["Si", 0.125, 0.625, 0.1209], ["Si", 0.375, 0.875, 0.1209], ["Si", 0.625, 0.125, 0.1209], ["Si", 0.875, 0.375, 0.1209], ["Si", 0.625, 0.625, 0.1209], ["Si", 0.875, 0.875, 0.1209], ["Si", 0.0024, 0.9979, 0.0792], ["Si", 0.2518, 0.2482, 0.0795], ["Si", 0.0001, 0.5006, 0.0815], ["Si", 0.2483, 0.7515, 0.0805], ["Si", 0.499, 0.0006, 0.081], ["Si", 0.7493, 0.2516, 0.0811], ["Si", 0.4998, 0.5, 0.0798], ["Si", 0.7509, 0.7498, 0.0798], ["Si", 0.1249, 0.3768, 0.0412], ["Si", 0.3764, 0.1215, 0.0384], ["Si", 0.1274, 0.8731, 0.037], ["Si", 0.3719, 0.6252, 0.0403], ["Si", 0.626, 0.3758, 0.0392], ["Si", 0.8743, 0.1263, 0.0413], ["Si", 0.6239, 0.8769, 0.0408], ["Si", 0.88, 0.6261, 0.0399], ["Si", 0.9818, 0.2697, 0.0022], ["Si", 0.2733, 0.9785, 0.9962], ["Si", 0.0223, 0.7252, 0.9972], ["Si", 0.231, 0.5157, 1.0], ["Si", 0.5232, 0.2276, 0.9997], ["Si", 0.7337, 0.0187, 0.0016], ["Si", 0.4816, 0.7681, 0.0018], ["Si", 0.7734, 0.4841, 0.0005], ["Ca", 0.2228, 0.2372, 0.6575], ["La", 0.6851, 0.3523, 0.7539], ["O", 0.2478, 0.9161, 0.7175], ["O", 0.7068, 0.5661, 0.769], ["Ca", 0.7578, 0.7137, 0.5138], ["Ca", 0.8902, 0.2423, 0.6562], ["O", 0.1174, 0.9081, 0.7954], ["O", 0.3943, 0.8497, 0.8497], ["O", 0.1224, 0.6246, 0.412], ["O", 0.7397, 0.6925, 0.4461], ["La", 0.5083, 0.4959, 0.9308], ["O", 0.7457, 0.5003, 0.5234], ["O", 0.966, 0.7714, 0.9559], ["O", 0.9562, 0.1413, 0.6009], ["La", 0.979, 0.7887, 0.8383], ["La", 0.1837, 0.749, 0.7524], ["La", 0.1416, 0.1027, 0.7517], ["O", 0.8755, 0.8668, 0.699], ["O", 0.8774, 0.3759, 0.9892], ["La", 0.7159, 0.5262, 0.8398], ["O", 0.7001, 0.3066, 0.6179], ["O", 0.5949, 0.9277, 0.9043], ["O", 0.102, 0.3276, 0.5232], ["O", 0.4129, 0.3485, 0.5556], ["Ca", 0.3224, 0.3404, 0.4932], ["La", 0.5716, 0.1794, 0.6712], ["O", 0.6195, 0.1152, 0.4184], ["La", 0.8019, 0.0161, 0.7425], ["La", 0.6314, 0.8884, 0.8344], ["La", 0.2419, 0.0015, 0.8481], ["Ca", 0.4416, 0.995, 0.7434], ["O", 0.6345, 0.3923, 0.8889], ["O", 0.5729, 0.8214, 0.5095], ["Ca", 0.9862, 0.9645, 0.6515], ["O", 0.0884, 0.1335, 0.8775], ["Ca", 0.4289, 0.8161, 0.9137], ["O", 0.1875, 0.4341, 0.6656], ["Ca", 0.0516, 0.4101, 0.7147], ["O", 0.3697, 0.1327, 0.6895], ["O", 0.7696, 0.0763, 0.6656], ["O", 0.5053, 0.3924, 0.7913], ["O", 0.1292, 0.6207, 0.9832], ["O", 0.1017, 0.4195, 0.8932], ["La", 0.6155, 0.1413, 0.907], ["La", 0.3308, 0.9426, 0.6527], ["O", 0.8395, 0.3957, 0.7012], ["O", 0.7021, 0.6654, 0.6802], ["O", 0.5159, 0.8201, 0.7783], ["O", 0.2638, 0.7704, 0.4482], ["Ca", 0.4335, 0.1468, 0.5704], ["O", 0.9584, 0.6787, 0.5194], ["O", 0.5535, 0.3959, 0.7019], ["O", 0.3283, 0.0977, 0.7897], ["O", 0.6334, 0.1552, 0.5382], ["O", 0.2219, 0.0353, 0.9553], ["Ca", 0.6249, 0.3598, 0.5554], ["Ca", 0.9489, 0.4909, 0.5456], ["O", 0.7329, 0.532, 0.957], ["Ca", 0.4391, 0.6782, 0.481], ["O", 0.081, 0.5791, 0.5878], ["O", 0.3689, 0.0973, 0.5077], ["O", 0.2606, 0.1136, 0.6061], ["Ca", 0.7008, 0.8579, 0.6549], ["Ca", 0.2463, 0.4745, 0.5659], ["La", 0.089, 0.4159, 0.8242], ["O", 0.0216, 0.0556, 0.4434], ["O", 0.6509, 0.1051, 0.8369], ["Ca", 0.4717, 0.2119, 0.8207], ["O", 0.3563, 0.6089, 0.8942], ["Ca", 0.1168, 0.6355, 0.4815], ["O", 0.3745, 0.1756, 0.8791], ["Ca", 0.0071, 0.2668, 0.46], ["Ca", 0.1191, 0.626, 0.6502], ["O", 0.1269, 0.9462, 0.526], ["Ca", 0.8715, 0.1479, 0.8407], ["La", 0.1146, 0.1302, 0.5591], ["O", 0.8687, 0.6243, 0.8771], ["O", 0.6, 0.6802, 0.8685], ["La", 0.2284, 0.9922, 0.4687], ["O", 0.2128, 0.221, 0.4438], ["O", 0.7964, 0.9605, 0.9631], ["O", 0.5445, 0.0374, 0.6174], ["O", 0.8846, 0.369, 0.837], ["O", 0.1707, 0.3348, 0.764], ["O", 0.6296, 0.1231, 0.9868], ["O", 0.033, 0.2242, 0.9599], ["Ca", 0.3649, 0.4049, 0.7412], ["O", 0.1178, 0.8493, 0.8863], ["O", 0.539, 0.7075, 0.9617], ["La", 0.7501, 0.0701, 0.5908], ["O", 0.1462, 0.8335, 0.6322], ["O", 0.2879, 0.4561, 0.9603], ["O", 0.9736, 0.473, 0.4449], ["O", 0.2887, 0.5526, 0.506], ["O", 0.372, 0.3711, 0.4182], ["O", 0.3775, 0.8695, 0.9838], ["La", 0.8493, 0.6833, 0.7312], ["La", 0.9929, 0.0028, 0.925], ["O", 0.5338, 0.5186, 0.4474], ["O", 0.4385, 0.964, 0.4354], ["La", 0.7547, 0.7646, 0.9235], ["O", 0.8243, 0.1849, 0.9058], ["O", 0.3491, 0.6108, 0.7524], ["O", 0.5093, 0.8633, 0.6888], ["O", 0.0483, 0.6212, 0.7173], ["O", 0.0572, 0.1583, 0.6882], ["O", 0.8469, 0.8801, 0.6003], ["La", 0.5353, 0.6861, 0.7283], ["Ca", 0.6954, 0.4721, 0.6602], ["O", 0.9333, 0.1343, 0.7758], ["La", 0.2324, 0.2515, 0.9229], ["La", 0.8868, 0.3785, 0.9114], ["Ca", 0.1541, 0.6207, 0.9094], ["O", 0.8734, 0.8761, 0.4187], ["O", 0.1491, 0.6213, 0.8209], ["La", 0.567, 0.0175, 0.4911], ["La", 0.3897, 0.6566, 0.8285], ["Ca", 0.7469, 0.4807, 0.4568], ["O", 0.8125, 0.8362, 0.7861], ["Ca", 0.0343, 0.7917, 0.5705], ["O", 0.8515, 0.9074, 0.8773], ["O", 0.6173, 0.1372, 0.7393], ["O", 0.7919, 0.2741, 0.4436], ["O", 0.4772, 0.2769, 0.9568]]}, "definitions": "The barrier for holes is the channel's valence edge less the insulator's, and that for electrons is the insulator's conduction edge less the channel's. By our own rule, the glass's valence edge passes over one filled level for every 20 anions, which in oxides usually puts it 0.2 to 0.7 eV under the highest, and with nitrogen can put it further. Its conduction edge passes over up to as many empty levels that are spread over fewer than ten atoms.", "run_times": ["r²SCAN and HSE06 on the channel's crystal in our DFT code (8 atoms): 26 s on 16 vCPUs (Intel Xeon).", "melt, quench and vibrations of the glass with PET-MAD, 6 runs (99 atoms): 1,906 to 2,664 s each on 4 vCPUs (AMD EPYC).", "r²SCAN relaxation of the glass in our DFT code, 6 runs (99 atoms): 201 to 595 s each on 16 vCPUs (AMD EPYC).", "levels of the glass in our DFT code, once with HSE06 and twice with dielectric-dependent PBE0, 6 runs (99 atoms): 333 to 953 s each on 16 vCPUs (AMD EPYC, Intel Xeon).", "melt and quench of the insulator on the channel with PET-MAD, 10 runs (212 atoms): 420 to 1,772 s each on 16 vCPUs (AMD EPYC, Intel Xeon).", "r²SCAN relaxation of the stack in our DFT code, 10 runs (212 atoms): 165 to 870 s each on 16 vCPUs (AMD EPYC, Intel Xeon)."]}